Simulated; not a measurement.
{"formula": "K2NdAcTe4", "space_group": "P2/m", "property": "refractive index and optical absorption", "method": {"name": "r²SCAN+rVV10 by independent particles, moved to HSE06's gap, without excitons, local fields, phonons or spin–orbit coupling", "program": "our DFT code", "known_error": "We have no test with 4f electrons held in the core, and in our tests on 54 other crystals with direct gaps over 1.2 eV, it missed the refractive index measured below the gap by 3% on average."}, "notes": ["If p, d or f levels of Te form a band edge, spin–orbit coupling mixes them, which can brighten a weak or forbidden transition, though not one that parity forbids, and can shrink the spread between polarisations. The 4f electrons of Nd are held in the core, so every transition from or to them is missing, and the real crystal can absorb light below these onsets.", "The onsets share the error of HSE06's gap. In our tests on six semiconductors with 4f electrons in the core, HSE06's gap was narrower than the measured one, mostly an edge of absorption, by 0.35 eV on average and by up to 0.6.", "The remaining notes are on the crystal's structure and ground state.", "Nd is calculated as trivalent, with its 4f electrons held in the core, so their moment and levels are left out. Its PAW file is pslibrary's, regenerated with an added f projector that was set by agreement with VASP.", "The gap in r²SCAN+rVV10 is typically 20 to 30% too narrow, by our tests.", "With spin–orbit coupling a gap in r²SCAN+rVV10 is usually too narrow, so it needn't be nearer the real one than the gap without.", "The ground state's values with spin–orbit coupling are our DFT code's without it, plus the changes that VASP finds in r²SCAN, since our DFT code can't add it with our PAW files that hold 4f electrons in the core."], "caution": "Some of these results are doubtful; see the notes after them.", "structure": {"cell": {"a": 8.154, "b": 4.701, "c": 8.549, "beta": 108.48}, "sites": [["K", "1a", 0, 0, 0], ["K", "1e", 0.5, 0.5, 0], ["Nd", "1f", 0, 0.5, 0.5], ["Ac", "1g", 0.5, 0, 0.5], ["Te", "2m", 0.2302, 0, 0.72], ["Te", "2n", 0.2476, 0.5, 0.2744]], "relaxed_in": "r²SCAN+rVV10", "starting_structure": "a calculated one from the Alexandria database"}, "values": {"refractive_index_at_long_wavelengths": 2.43, "electronic_permittivity": 5.9, "refractive_index_at_589_nm": 2.71, "refractive_index_at_589_nm_by_polarisation": {"perpendicular to the ab plane": 2.53, "along a": 2.79, "along b": 2.79}, "birefringence_at_long_wavelengths": 0.149, "birefringence_at_589_nm": 0.258, "abbe_number": null, "onset_of_direct_absorption_at_1_per_μm_eV": 2.67, "onset_above_band_gap_eV": 0.52, "onset_of_direct_absorption_at_10_per_μm_eV": 2.85, "direct_absorption_at_589_nm_per_μm": 0, "efficiency_of_an_ideal_solar_cell_0.5_μm_thick_by_direct_absorption_percent": 8.9}, "ground_state": {"method": "r²SCAN+rVV10", "program": "our DFT code", "energy_above_hull_meV_per_atom": 7, "magnetic_order_without_4f_moments": "none"}, "notes_on_the_results": {"notes": ["Every transition is moved up by 0.36 eV, which makes the least direct gap 2.17 eV, as in HSE06. The band gap in HSE06 is 2.15 eV, and without phonons nothing is absorbed between the two.", "The transition across r²SCAN+rVV10's least direct gap, at Γ, is weak: its Kane energy 2|p|²/m is 0.07 eV, as a mean over polarisations. That is summed over the 2 transitions within about 0.03 eV of the lowest. The first transition at that point whose mean Kane energy is 1 eV or more lies 0.59 eV higher.", "Direct absorption that is under 1 per μm, but can still matter in a thick piece, begins at the least direct gap of 2.17 eV.", "Some polarisation reaches 1 per μm at 2.61 eV, and at 2.79 eV all of them do, a spread of 0.17 eV. The first polarisation lies along b and the last perpendicular to the ab plane, 90° apart.", "Up to 9 eV, the mean ε₂, smoothed by 0.1 eV, has peaks of 8.4 at 3.3 eV and 8.8 at 5.9 eV.", "The mean index rises by 0.3565 from 656 to 486 nm, for an Abbe number of 4.8, which doesn't count, since the crystal absorbs at or near those wavelengths.", "Sunlight (AM1.5G) offers 11.5 mA/cm² above the band gap of 2.15 eV, of which a film 500 nm thick on a mirror, with no reflection at its front, absorbs 5.3. With only the radiative loss of a perfect absorber with that gap, a film's efficiency would be 8.9%.", "Spin–orbit coupling, which is left out, narrows the least direct gap by an estimated 0.29 eV, and may move the onsets by as much. The absorption at 589 nm could then be much stronger.", "The remaining notes are on the crystal's structure and ground state.", "The ground state's band edges weren't searched for again with spin–orbit coupling, so its gap with that may be too wide."]}, "run_times": {"this_property": ["Our DFT code, HSE06 single point with band energies (8 atoms, 45 k-points, bands at 6 k-points): 2.0 min on 32 vCPUs (AMD EPYC).", "Our DFT code, r²SCAN+rVV10 single point with independent-particle optics, 2 runs (8 atoms, 54 k-points): 69 s (1 k-point for the optics, 35 empty bands) and 31 min (70 empty bands, k·p interpolation between the k-points) on 4 vCPUs (Intel Xeon).", "Together these used 3.3 vCPU-hours."]}}